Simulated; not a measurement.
{"material": "amorphous SiO₂/largely crystalline HfO₂ with an oxide layer of 50% Ce and 50% Ti", "family": "dipole layers between amorphous silica and largely crystalline hafnia", "design": {"dopant": "Ti", "codopant": "Ce", "share": 50}, "added_cations_1e14_per_cm2": {"Ce": 3.63, "Ti": 3.63}, "method": "Learned potentials made this structure. NEP89 quenched the two films, and PET-MAD relaxed them, and then, with every mass set to 25 u, melted the middle of the stack at 5000 K, held it at 3200 K for 4.5 ps, cooled it to 1400 K in 9 ps and then to 100 K, and relaxed it. r²SCAN at 500 eV (PAW, Γ point, dipole correction) then relaxed it for up to 12 steps, towards 0.12 eV/Å. Atoms tagged 0 stayed where the potentials put them, and those tagged 2 moved as one body. The undoped stacks' and crystalline oxides' values were calculated beforehand in the DFT code, with the same PAW files. A threshold shift is the vacuum step of a blank, which is the same stack with a layer of HfO₂, less this stack's.", "check_against_measurements": "This method missed its check: for six elements, differences between mean shifts were 0.32 V off, where 0.25 was allowed and predicting no change gives 0.44. That supports a large change's direction, and not its size. The other quantities are unchecked. No measured shift was compared for Ce. Measured with Ti alone, in other stacks: about +0.25 V for 1 nm of its oxide (Maeng et al., Applied Physics Letters 96, 082905, 2010).", "limits": "There is no silicon channel, gate metal or fixed charge, and the layer was put at the interface by hand. The potentials have no explicit long-range electrostatics. PET-MAD's energies favour large dipoles more than r²SCAN's do, so it probably exaggerates differences between layers. The slab's free faces can set its gap. The melt's height is fixed by an assumed volume for each oxide, which the added thickness mostly repeats.", "note": "This is one small glass. Its step scatters from glass to glass by 0.6 to 1.2 V, depending on the layer, so only the mean of many is a prediction. A state's shares are as the DFT code divides it among the atoms, and another division would give other shares.", "zero_of_the_shifts": "The blank only adds HfO₂ to HfO₂, which should shift nothing, yet its vacuum step lies 0.26 ± 0.05 V from that of the stack with no layer, for an unknown cause. So the zero of these shifts is unsure by about that much, and those from the blank were mostly more negative than the measured ones.", "threshold_shift_of_all_cells_V": {"mean": -0.348, "standard_error": 0.055, "cells": 124, "mean_from_the_stack_with_no_layer": -0.085}, "r2SCAN": {"vacuum_step_hafnia_less_silica_eV": -1.509, "slab_gap_eV": 1.257, "highest_filled_state_shares": {"O": 0.92, "Si": 0.0, "Hf": 0.05, "Ti": 0.02, "Ce": 0.0}, "lowest_empty_state_shares": {"O": 0.04, "Si": 0.0, "Hf": 0.0, "Ti": 0.0, "Ce": 0.96}, "threshold_shift_V": 0.407, "largest_force_left_eV_per_angstrom": 0.083, "dopants": {"Ce": {"effective_coordination_number": 4.56, "oxygen_bond_angstrom": 2.212, "share_of_its_oxygens_on_Si": 0.57, "share_of_its_oxygens_on_Hf": 0.33}, "Ti": {"effective_coordination_number": 4.16, "oxygen_bond_angstrom": 1.893, "share_of_its_oxygens_on_Si": 0.41, "share_of_its_oxygens_on_Hf": 0.59}}, "Si_O_Si_bridges": 40, "oxygens_on_one_Si": 17, "O_O_bonds": 0}, "structure_from_the_learned_potentials": {"cell_angstrom": [10.5, 10.5, 29.0], "elements": "O Si O Si O O Si Si O Si O Si O O O O Si O O O O Si Si O O O Si O O O O O Si O O O O Si O O O O Si O O Si Si Si O O O Si O O Si O O O O O O Si Si O O O O O Si Si Si Si O O O O O Hf O Hf O Hf O O O O Hf O O O Hf O O O Hf Hf O O O O O Hf O O O Hf O O O O O Hf Hf Hf Hf Hf Hf O O Hf O O O O Hf Hf O Hf O O Hf O Hf O O O O Hf Hf Hf O O O O Ti O Ti O O O O O O Ce O O O O Ti O Ce O Ce O Ti Ce O O", "tags": "110001111000001110101000011001101010100010010100000011001001111111111100121211121111221212211211111221221222122112122122212212122222111122121211111111111111111111111111", "positions_angstrom": [[1.919, 0.879, 12.738], [9.238, 5.197, 13.9], [5.775, 4.204, 5.438], [0.482, 7.724, 6.082], [7.397, 4.171, 7.448], [2.492, 3.606, 9.885], [5.848, 0.954, 9.962], [5.976, 0.818, 13.079], [10.324, 3.721, 11.209], [7.151, 4.893, 6.002], [1.87, 5.605, 8.317], [2.647, 4.184, 8.327], [4.549, 8.046, 6.34], [10.038, 4.964, 7.313], [6.559, 2.346, 9.445], [6.084, 5.989, 10.722], [4.965, 6.6, 9.743], [0.224, 9.252, 5.537], [7.897, 8.094, 10.039], [6.677, 8.81, 7.452], [9.539, 5.85, 12.434], [1.114, 0.074, 5.99], [10.056, 5.0, 5.682], [2.691, 8.866, 8.243], [0.391, 0.531, 7.358], [1.592, 5.64, 11.577], [2.956, 4.76, 11.308], [0.072, 7.45, 7.657], [1.223, 1.496, 5.209], [10.161, 5.961, 9.82], [8.894, 3.558, 13.771], [8.544, 4.627, 5.178], [3.569, 9.419, 9.544], [0.797, 4.043, 5.202], [2.668, 3.339, 12.244], [3.434, 2.932, 5.493], [6.966, 10.337, 9.684], [5.918, 7.465, 6.971], [4.088, 4.281, 7.592], [10.306, 6.548, 5.2], [4.586, 7.559, 14.797], [8.363, 1.619, 7.543], [0.286, 5.98, 8.338], [6.31, 4.394, 12.882], [2.669, 10.062, 6.043], [5.732, 5.756, 12.277], [9.507, 0.617, 8.166], [7.537, 9.067, 8.798], [5.611, 6.534, 8.263], [2.092, 7.518, 6.03], [8.942, 9.605, 8.27], [4.738, 3.371, 6.396], [4.061, 5.595, 12.513], [10.024, 1.184, 9.597], [7.131, 2.637, 7.933], [1.788, 3.089, 7.455], [0.393, 9.289, 12.006], [5.706, 2.26, 7.166], [6.842, 6.506, 6.034], [6.341, 7.082, 12.954], [5.6, 1.195, 11.542], [8.776, 1.901, 13.578], [3.175, 8.325, 14.586], [4.522, 8.168, 9.994], [2.922, 8.961, 13.13], [4.481, 0.284, 9.304], [9.308, 1.18, 12.273], [2.523, 9.876, 10.69], [1.896, 9.802, 12.213], [0.042, 5.325, 11.258], [1.808, 2.898, 5.818], [3.081, 8.616, 6.677], [9.114, 0.114, 20.151], [2.018, 8.978, 23.818], [2.644, 1.955, 15.613], [5.518, 8.976, 23.814], [5.568, 0.321, 20.066], [3.843, 6.208, 19.474], [3.894, 4.555, 18.25], [3.768, 2.579, 23.381], [1.986, 0.09, 20.233], [6.99, 6.654, 19.66], [8.738, 7.757, 19.473], [2.9, 9.444, 15.744], [3.771, 4.048, 21.99], [7.27, 4.047, 21.999], [3.668, 0.999, 19.552], [2.026, 6.535, 23.763], [1.936, 5.738, 20.134], [0.267, 4.051, 22.002], [7.267, 2.574, 23.385], [10.481, 5.4, 14.872], [6.602, 2.874, 19.118], [9.017, 6.534, 23.77], [2.448, 3.179, 17.285], [0.165, 6.749, 19.772], [5.332, 7.565, 19.206], [8.019, 0.609, 17.718], [0.806, 8.505, 19.051], [2.021, 3.727, 23.81], [7.272, 1.322, 21.799], [0.378, 1.286, 19.672], [3.776, 6.576, 21.804], [0.26, 1.325, 21.804], [5.56, 10.127, 16.086], [5.52, 5.166, 22.287], [0.265, 9.297, 22.005], [7.271, 6.575, 21.808], [2.579, 4.89, 16.095], [3.766, 9.296, 21.998], [9.016, 3.726, 23.818], [9.449, 1.811, 16.793], [9.068, 4.391, 18.263], [3.769, 7.828, 23.391], [1.065, 6.282, 16.189], [0.268, 7.83, 23.398], [9.018, 5.166, 22.294], [2.759, 7.187, 17.806], [5.519, 1.282, 23.75], [7.268, 7.827, 23.395], [3.767, 1.322, 21.799], [9.097, 5.302, 20.143], [7.27, 9.294, 22.0], [5.519, 6.532, 23.764], [6.77, 3.916, 14.747], [0.266, 2.578, 23.388], [7.242, 5.36, 18.124], [5.519, 10.41, 22.281], [0.27, 6.577, 21.813], [9.016, 8.978, 23.822], [2.016, 10.414, 22.287], [5.515, 3.724, 23.811], [5.726, 3.849, 17.682], [10.457, 5.847, 17.925], [9.378, 1.251, 14.93], [5.82, 2.764, 16.074], [2.016, 1.286, 23.755], [9.016, 10.414, 22.288], [7.375, 1.179, 19.591], [2.021, 5.167, 22.288], [5.52, 5.266, 20.226], [9.014, 1.284, 23.761], [7.919, 5.681, 14.694], [9.318, 2.569, 19.148], [2.042, 8.803, 17.631], [0.236, 0.469, 17.804], [3.895, 5.516, 14.824], [3.382, 10.13, 18.058], [8.252, 3.464, 16.624], [5.469, 5.308, 15.761], [4.578, 1.065, 13.902], [2.305, 6.948, 14.707], [6.684, 9.889, 13.161], [9.234, 9.128, 17.858], [0.616, 8.252, 16.511], [8.749, 8.366, 13.716], [0.407, 3.253, 17.153], [2.054, 2.421, 19.206], [3.166, 2.268, 13.805], [7.093, 1.904, 13.704], [6.838, 8.03, 14.772], [7.915, 8.206, 16.629], [8.685, 9.126, 11.901], [4.178, 1.978, 17.804], [4.136, 0.428, 16.357], [0.849, 1.974, 10.987], [4.06, 3.764, 14.3], [3.734, 5.595, 10.047]]}, "structure_after_r2SCAN": {"cell_angstrom": [10.5, 10.5, 29.0], "elements": "O Si O Si O O Si Si O Si O Si O O O O Si O O O O Si Si O O O Si O O O O O Si O O O O Si O O O O Si O O Si Si Si O O O Si O O Si O O O O O O Si Si O O O O O Si Si Si Si O O O O O Hf O Hf O Hf O O O O Hf O O O Hf O O O Hf Hf O O O O O Hf O O O Hf O O O O O Hf Hf Hf Hf Hf Hf O O Hf O O O O Hf Hf O Hf O O Hf O Hf O O O O Hf Hf Hf O O O O Ti O Ti O O O O O O Ce O O O O Ti O Ce O Ce O Ti Ce O O", "tags": "110001111000001110101000011001101010100010010100000011001001111111111100121211121111221212211211111221221222122112122122212212122222111122121211111111111111111111111111", "positions_angstrom": [[1.962, 0.726, 12.682], [9.239, 4.944, 13.788], [5.775, 4.204, 5.438], [0.482, 7.724, 6.082], [7.397, 4.171, 7.448], [2.55, 3.575, 9.876], [5.843, 0.922, 9.947], [5.977, 0.584, 13.013], [10.366, 3.649, 11.088], [7.151, 4.893, 6.002], [1.87, 5.605, 8.317], [2.647, 4.184, 8.327], [4.549, 8.046, 6.34], [10.038, 4.964, 7.313], [6.559, 2.313, 9.445], [6.098, 5.906, 10.626], [4.954, 6.591, 9.731], [0.224, 9.252, 5.537], [7.892, 8.037, 9.994], [6.677, 8.81, 7.452], [9.518, 5.726, 12.377], [1.114, 0.074, 5.99], [10.056, 5.0, 5.682], [2.691, 8.866, 8.243], [0.391, 0.531, 7.358], [1.606, 5.55, 11.585], [2.971, 4.681, 11.271], [0.072, 7.45, 7.657], [1.223, 1.496, 5.209], [10.18, 5.968, 9.824], [8.912, 3.324, 13.557], [8.544, 4.627, 5.178], [3.585, 9.406, 9.512], [0.797, 4.043, 5.202], [2.639, 3.254, 12.235], [3.434, 2.932, 5.493], [6.958, 10.298, 9.709], [5.918, 7.465, 6.971], [4.088, 4.281, 7.592], [10.306, 6.548, 5.2], [4.593, 7.299, 14.599], [8.363, 1.619, 7.543], [0.286, 5.98, 8.338], [6.452, 4.213, 12.698], [2.669, 10.062, 6.043], [5.843, 5.581, 12.174], [9.507, 0.617, 8.166], [7.537, 9.067, 8.798], [5.611, 6.534, 8.263], [2.092, 7.518, 6.03], [8.942, 9.605, 8.27], [4.738, 3.371, 6.396], [4.153, 5.394, 12.46], [10.04, 1.193, 9.572], [7.131, 2.637, 7.933], [1.788, 3.089, 7.455], [0.408, 9.124, 11.983], [5.706, 2.26, 7.166], [6.842, 6.506, 6.034], [6.47, 6.876, 12.89], [5.531, 1.102, 11.531], [8.774, 1.686, 13.392], [3.197, 8.059, 14.323], [4.535, 8.169, 9.997], [2.982, 8.735, 12.878], [4.487, 0.268, 9.258], [9.268, 0.978, 12.071], [2.482, 9.879, 10.597], [1.903, 9.665, 12.121], [0.064, 5.247, 11.221], [1.808, 2.898, 5.818], [3.081, 8.616, 6.677], [9.186, -0.289, 19.835], [2.089, 8.574, 23.499], [2.63, 1.764, 15.374], [5.589, 8.572, 23.495], [5.629, -0.115, 19.763], [3.898, 5.919, 19.214], [3.872, 4.246, 18.03], [3.84, 2.174, 23.062], [2.05, -0.291, 19.919], [7.084, 6.329, 19.332], [8.848, 7.403, 19.315], [2.914, 9.194, 15.458], [3.842, 3.644, 21.671], [7.341, 3.642, 21.68], [3.739, 0.622, 19.261], [2.098, 6.131, 23.444], [2.006, 5.366, 19.836], [0.339, 3.647, 21.683], [7.338, 2.17, 23.066], [10.548, 5.041, 14.689], [6.519, 2.432, 18.988], [9.088, 6.13, 23.451], [2.496, 2.898, 17.106], [0.24, 6.375, 19.487], [5.414, 7.24, 18.937], [8.09, 0.206, 17.415], [0.86, 8.153, 18.8], [2.093, 3.322, 23.491], [7.343, 0.917, 21.48], [0.453, 0.946, 19.382], [3.847, 6.172, 21.485], [0.331, 0.921, 21.485], [5.619, 9.76, 15.901], [5.592, 4.761, 21.968], [0.337, 8.892, 21.686], [7.342, 6.17, 21.489], [2.635, 4.587, 15.82], [3.838, 8.892, 21.679], [9.087, 3.321, 23.499], [9.506, 1.438, 16.544], [9.21, 4.013, 17.956], [3.84, 7.423, 23.072], [1.148, 6.01, 15.926], [0.339, 7.425, 23.079], [9.089, 4.762, 21.975], [2.806, 6.888, 17.52], [5.59, 0.878, 23.431], [7.339, 7.422, 23.076], [3.838, 0.917, 21.48], [9.209, 4.903, 19.836], [7.341, 8.889, 21.681], [5.59, 6.128, 23.445], [6.757, 3.672, 14.616], [0.338, 2.174, 23.069], [7.346, 4.948, 17.877], [5.59, 10.006, 21.962], [0.341, 6.173, 21.494], [9.087, 8.573, 23.503], [2.088, 10.009, 21.968], [5.586, 3.32, 23.492], [5.761, 3.578, 17.639], [10.526, 5.546, 17.625], [9.463, 0.973, 14.665], [5.914, 2.55, 16.02], [2.087, 0.882, 23.436], [9.087, 10.01, 21.969], [7.425, 0.771, 19.298], [2.092, 4.763, 21.969], [5.587, 4.906, 19.869], [9.085, 0.879, 23.442], [7.959, 5.41, 14.641], [9.312, 2.164, 18.859], [2.07, 8.516, 17.394], [0.334, 0.102, 17.527], [3.977, 5.254, 14.626], [3.441, 9.787, 17.76], [8.396, 3.103, 16.329], [5.501, 5.127, 15.591], [4.604, 0.745, 13.906], [2.312, 6.695, 14.422], [6.688, 9.663, 13.013], [9.31, 8.752, 17.652], [0.644, 7.97, 16.264], [8.741, 8.235, 13.822], [0.459, 2.915, 17.02], [2.124, 2.08, 19.008], [3.245, 2.087, 13.68], [7.099, 1.668, 13.619], [6.837, 7.769, 14.783], [7.794, 7.715, 16.755], [8.687, 8.892, 11.924], [4.159, 1.634, 17.523], [4.195, 0.114, 16.059], [0.897, 1.891, 10.946], [4.362, 3.453, 14.128], [3.703, 5.621, 10.049]]}, "run_times": ["melt and quench of 2 cells with the learned potential PET-MAD, 64 runs (168 atoms): 2,435 to 5,540 s each on 4 vCPUs (AMD EPYC, Intel Xeon).", "r²SCAN relaxation, 128 runs (168 atoms): 388 to 6,854 s each on 16 vCPUs (AMD EPYC, Intel Xeon).", "HSE06 single point, 3 runs (168 atoms): 588 to 840 s each on 16 vCPUs (AMD EPYC)."]}